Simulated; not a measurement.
{"formula": "Sc3CoIn2", "space_group": "P4/mmm", "property": "surface energy and work function", "of": {"face": "(0 0 1)", "terminations": ["Sc, with Co at 1.49 Å beneath it as cut", "In, with Sc at 2.04 Å and In at 4.09 Å beneath it as cut"]}, "method": {"name": "r²SCAN on a slab", "program": "dft", "known_error": "In our r²SCAN tests on four faces of Fe and Ni, work functions were 0.25 to 1.0 eV too low, and Fe's mean surface energy matched measurement; other magnets' are untested."}, "notes": ["The slab was started in the crystal's magnetic order, and no other was tried at the face.", "The surface stress is rough: in our test on one face of a metal, it went from 0.8 to 1.9 N/m with the mesh and the thickness.", "The moments are sizes, for each element's outermost atoms, however deep those lie. Each is within a sphere whose radius is about 0.4 of its atom's shortest bond, so a change in that bond at the face changes the value by that alone.", "The cut breaks 36.9 Sc–In (3.10 Å) bonds per nm², for the two new faces together.", "The slab's two sides differ, so its energy and stress are their means, and any pair of numbers is in the order of the terminations.", "The slab is bare and stoichiometric. A learned potential (PET-OMat) chose its cut and starting positions, from which r²SCAN relaxed it, with its middle held. A reconstruction may have been missed, and no other thickness was tried.", "The remaining notes are on the crystal's structure and ground state.", "r²SCAN puts the magnetic metals Cr, Fe and Co too low in energy beside many of their compounds, so one that has been made can seem unstable, most of all where that element is among its competing phases.", "r²SCAN can give a metal moments that are too large, or that the real one lacks, and can choose the wrong order."], "values": {"mean_surface_energy_J_per_m2": 1.36, "work_function_eV": [3.35, 3.83], "mean_tensile_surface_stress_averaged_over_directions_N_per_m": 1.3, "outer_atoms_move_out_from_slab_middle_A": [{"Sc": -0.02}, {"In": -0.12}], "moment_within_spheres_of_topmost_atoms_μB": [{"Co": 1.52, "Sc": 0.16}, {"Co": 1.6, "Sc": 0.29}], "their_moment_within_spheres_in_the_crystal_μB": [{"Co": 1.6, "Sc": 0.12}, {"Co": 1.61, "Sc": 0.34}]}, "structure": {"cell": {"a": 3.292, "c": 11.169}, "sites": [["Sc", "1a", 0, 0, 0], ["Sc", "2g", 0, 0, 0.3664], ["Co", "1d", 0.5, 0.5, 0.5], ["In", "2h", 0.5, 0.5, 0.183]], "relaxed_in": "r²SCAN", "starting_structure": "a guess, made by putting other elements into another crystal's structure, and relaxing or resizing it with learned potentials", "slab": {"atoms": 12, "thickness_A": 22.3, "surface_cell": {"a": 3.29, "b": 3.29, "gamma": 90.0}}}, "ground_state": {"method": "r²SCAN", "program": "dft", "energy_above_hull_meV_per_atom": 1, "magnetic_order": "ferrimagnetic"}, "run_times": {"this_property": ["The learned potential PET-OMat, first guess at the structure, which DFT may not use (12 atoms): 9 s on 4 vCPUs (AMD EPYC).", "The learned potential PET-OMat, screening and relaxations of candidate slabs, 3 runs (at most 96 atoms): from 37 s (1 face) to 4.5 min (13 faces) on 16 vCPUs, summing to 6.0 min.", "r²SCAN relaxation in a fixed cell, 4 runs (spin-polarised, cell with vacuum): from 76 s (12 atoms, 121 k-points, 4 steps) to 31 min (48 atoms, 22 k-points, 6 steps) on 16 vCPUs, summing to 46 min.", "r²SCAN single point, 7 runs (spin-polarised): from 42 s (12 atoms, 867 k-points) to 11 min (48 atoms, 51 k-points, cell with vacuum) on 16 vCPUs (Intel Xeon), summing to 37 min.", "Together these used 24 vCPU-hours.", "These runs were for 4 cuts of its faces together."]}}